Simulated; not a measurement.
{"formula": "RbEuGeS4", "space_group": "P2_1", "property": "electric field gradients and quadrupole couplings", "method": {"name": "r²SCAN+rVV10", "program": "dft", "known_error": "In our tests on 74 crystals, none a known magnet or with a U, 83 quadrupole couplings lay typically 10% from the measured ones, but small ones can be far off, and in four salts with nearly degenerate d orbitals Fe's Mössbauer splittings were mostly 1.6 to 3 times too large."}, "notes": ["The gradients are for atoms at rest. Vzz is the tensor's principal value of largest size. A coupling is the size of eQVzz/h, for the isotope's tabulated quadrupole moment Q (Stone, IAEA, INDC(NDS)-0833, 2021). A site's number counts its element's sites in the structure's order.", "Spin–orbit coupling is left out, which can move the gradients at and beside Eu. In our tests it moved some heavy elements' by next to nothing, and Bi's in Bi₂Se₃ by over half.", "The gradients are those of the magnetic state, whose order, uneven filling of the orbitals or slight distortion can give a site a gradient or an asymmetry that the structure's symmetry forbids. Where it makes a site's atoms differ, the largest is given. An NQR line leaves out the hyperfine field of that order, which would split it.", "The remaining notes are on the crystal's structure and ground state.", "r²SCAN can make the volume of a compound of divalent Eu 5% too small. It also binds trivalent Eu too weakly, by about 0.6 eV for each Eu atom beyond its usual error, in our test against measurement."], "caution": "Some of these results are doubtful; see the notes after them.", "values": {"sites": {"Rb": {"Vzz_1e21_V_per_m2": 2.64, "asymmetry": 0.41, "Vzz_axis": "at 58° to its shortest bond (to S)", "isotope": "87Rb", "quadrupole_coupling_size_MHz": 8.52, "highest_NQR_line_MHz": 4.38}, "Eu": {"Vzz_1e21_V_per_m2": null}, "Ge": {"Vzz_1e21_V_per_m2": -2.53, "asymmetry": 0.65, "isotope": "73Ge", "quadrupole_coupling_size_MHz": 12.0, "highest_NQR_line_MHz": 1.93}, "S1": {"Vzz_1e21_V_per_m2": 11.6, "asymmetry": 0.12, "isotope": "33S", "quadrupole_coupling_size_MHz": 19.5, "highest_NQR_line_MHz": 9.76}, "S2": {"Vzz_1e21_V_per_m2": 14.1, "asymmetry": 0.13, "isotope": "33S", "quadrupole_coupling_size_MHz": 23.7, "highest_NQR_line_MHz": 11.9}, "S3": {"Vzz_1e21_V_per_m2": 12.0, "asymmetry": 0.08, "isotope": "33S", "quadrupole_coupling_size_MHz": 20.2, "highest_NQR_line_MHz": 10.1}, "S4": {"Vzz_1e21_V_per_m2": 12.5, "asymmetry": 0.1, "isotope": "33S", "quadrupole_coupling_size_MHz": 21.0, "highest_NQR_line_MHz": 10.5}}}, "structure": {"cell": {"a": 6.6, "b": 6.714, "c": 8.886, "beta": 108.33}, "sites": [["Rb", "2a", 0.2349, 0, 0.4366], ["Eu", "2a", 0.2644, 0.0312, 0.9444], ["Ge", "2a", 0.2858, 0.4859, 0.1773], ["S", "2a", 0.0732, 0.4299, 0.9332], ["S", "2a", 0.0922, 0.4854, 0.3369], ["S", "2a", 0.4694, 0.748, 0.7797], ["S", "2a", 0.4821, 0.7583, 0.2024]], "relaxed_in": "r²SCAN+rVV10", "starting_structure": "a calculated one from the Materials Project"}, "ground_state": {"method": "r²SCAN+rVV10", "program": "dft", "energy_above_hull_meV_per_atom": 15, "magnetic_order": "ferromagnetic", "kind_of_order_is_decided_in_this_method": false}, "notes_on_the_results": {"notes": ["In 10²¹ V/m², Vzz comes out as −4.74 (asymmetry 0.72) at Eu. That isn't given as a value, since the f shell isn't half full, and this calculation can't be relied on for which of its orbitals are filled.", "At Ge, S1, S2, S3 and S4, a coarser mesh of k-points may change the gradient by up to a quarter, or by 0.04 × 10²¹ V/m² where it is small.", "The remaining notes are on the crystal's structure and ground state.", "Its Eu has a moment of about 6 μB, which marks it as trivalent, or nearly so. The real trivalent ion has no moment in its ground state, since its orbital moment, which is left out here, cancels its spin. r²SCAN+rVV10 also puts its one empty majority-spin 4f level at or just above the Fermi level, which closes any real gap or makes it far too narrow.", "The magnetic order is undecided, since the lowest states are too close to rank with confidence.", "r²SCAN puts europium's filled 4f states too high, which often closes a gap, and then makes its magnetic order unreliable. In that functional the crystal's electrons nearly fill whole bands, so the real one may well be a semiconductor.", "r²SCAN+rVV10 can choose the wrong magnetic order in a metal."]}, "run_times": {"this_property": ["r²SCAN+rVV10 single point with electric field gradients, 2 runs (14 atoms, spin-polarised): 3.5 min (252 k-points) and 8.9 min (490 k-points) on 16 vCPUs (Intel Xeon)."]}}